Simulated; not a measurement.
{"formula": "CaCuGe2O6", "space_group": "P2_1/c", "property": "altermagnetism and spin splitting", "method": {"name": "r²SCAN+U (U = 3 eV on Cu)", "program": "dft", "known_error": "Its classing of a given order agreed with a second analysis for all 137 antiferromagnets in our tests, so it is as sure as the calculated order and structure."}, "notes": ["These values belong to the calculated collinear order, which may well not be the real one, and another order would have others.", "The remaining notes are on the crystal's structure and ground state.", "In our tests on ten oxides and oxychlorides of divalent Cu, the gap in r²SCAN with a U missed measured ones by 0.4 eV on average, and was from 1.0 too narrow to 0.4 too wide.", "r²SCAN+U can choose the wrong magnetic order, or give one to a crystal that really has none."], "values": {"is_altermagnet": false, "largest_spin_moment_within_a_sphere_μB": 0.72, "best_other_order_less_best_altermagnet_meV_per_magnetic_atom": -3.9}, "structure": {"cell": {"a": 10.125, "b": 9.215, "c": 5.192, "beta": 104.03}, "sites": [["Ca", "4e", 0.2146, 0.0462, 0.0283], ["Cu", "4e", 0.2742, 0.662, 0.03], ["Ge", "4e", 0.0076, 0.1487, 0.4182], ["Ge", "4e", 0.45, 0.1508, 0.6557], ["O", "4e", 0.0648, 0.5229, 0.8267], ["O", "4e", 0.1002, 0.2507, 0.6957], ["O", "4e", 0.1597, 0.68, 0.2783], ["O", "4e", 0.351, 0.0137, 0.7287], ["O", "4e", 0.3735, 0.6373, 0.7589], ["O", "4e", 0.398, 0.1915, 0.3088]], "relaxed_in": "r²SCAN+U (U = 3 eV on Cu)", "starting_structure": "a measured one from the Crystallography Open Database"}, "ground_state": {"method": "r²SCAN+U", "program": "dft", "energy_above_hull_meV_per_atom": 26, "magnetic_order": "antiferromagnetic"}, "notes_on_the_results": {"notes": ["In the calculated order, spins are parallel out to 5.19 Å, and opposed in all of the Cu–Cu pairs at 5.53 Å and in all at 6.24 Å. The real crystal's pattern can be another.", "It isn't an altermagnet, since an inversion takes one spin's atoms to the other's, which makes the two spins' bands the same at every k-point. Of the orders that were searched, the best altermagnet lies 3.9 meV per Cu higher. That compares the best order of each sort on the structure and k-points of the search's rougher runs, and so leaves out what each gains by relaxing."]}}